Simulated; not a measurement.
{"formula": "RbLiZnS2", "space_group": "I-4m2", "property": "effective masses", "method": {"name": "r²SCAN without spin–orbit coupling or phonons, as the bare bands' conductivity masses, averaged over each edge's carriers at 300 K", "program": "The DFT code and BoltzTraP2 26.3.1", "known_error": "In our tests against HSE06 with spin–orbit coupling, r²SCAN's mean masses were 8% off for the electrons of 12 semiconductors and 13% off for the holes of nine, which were mostly too light."}, "notes": ["A carrier's mass is the harmonic mean over directions.", "The distance to the next band is the least at one k-point, among the states within 0.1 eV of the edge.", "Spin–orbit coupling splits a degenerate valence top, and can make the holes' density-of-states mass lighter.", "The remaining notes are on the crystal's structure and ground state.", "The gap in r²SCAN is typically 20 to 30% too narrow, by our tests."], "values": {"electron_mass_mₑ": 0.29, "electron_masses_by_direction_mₑ": {"in the ab plane": 0.26, "along c": 0.36}, "electron_density_of_states_mass_mₑ": 0.28, "effective_density_of_conduction_states_at_300_K_per_cm3": 3.8e+18, "conduction_bottom_at": "Γ", "distance_to_the_next_conduction_band_eV": 1.16, "hole_mass_mₑ": 1.9, "hole_masses_by_direction_mₑ": {"in the ab plane": 1.6, "along c": 3.1}, "hole_density_of_states_mass_mₑ": 6.2, "effective_density_of_valence_states_at_300_K_per_cm3": 3.9e+20, "valence_top_at": "Γ", "distance_to_the_next_valence_band_eV": 0.0}, "structure": {"cell": {"a": 3.985, "c": 13.603}, "sites": [["Rb", "2a", 0, 0, 0], ["Li", "2c", 0, 0.5, 0.25], ["Zn", "2d", 0, 0.5, 0.75], ["S", "4e", 0, 0, 0.3472]], "relaxed_in": "r²SCAN", "starting_structure": "a calculated one from the Materials Project"}, "ground_state": {"method": "r²SCAN", "program": "dft", "energy_above_hull_meV_per_atom": 0, "magnetic_order": "none"}, "notes_on_the_results": {"notes": ["Two bands meet at the valence top, to within 5 meV."]}, "run_times": {"this_property": ["r²SCAN single point with band energies, 7 runs (5 atoms, 100 k-points): from 3 s (bands at 1 k-point) to 13 s (bands at 320 k-points) on 4 vCPUs, summing to 61 s.", "BoltzTraP2, band interpolation and Boltzmann transport (5 atoms, 4 bands, 595 irreducible k-points): 38 s on 4 vCPUs (AMD EPYC).", "Together these used 6.6 vCPU-minutes."]}}